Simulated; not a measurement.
{"formula": "Hf2NbCo2", "space_group": "Immm", "property": "orbital make-up of the electronic states", "method": {"name": "r²SCAN, with Löwdin's projections of the states", "program": "our DFT code", "known_error": "In our tests on 61 crystals, our DFT code and VASP agreed within 0.05 eV on a centre and 1 point on a share nine times in ten, but another choice of orbitals often changes a share by 10 to 60% of itself, and typically moves a centre by 0.1 eV, or by 0.3 for an early metal's d and 0.7 for a metal's p."}, "notes": ["Our DFT code projects the states on free atoms' orbitals, made orthogonal by Löwdin's method, and our own script averages over energy, so counts and shares are approximate.", "A shell's centre is the mean energy of the middle 80% of its filled states, over all its element's atoms, and its marks are the means around their 10% and 90% points. Its count includes its share of the bonds, so a formally empty shell has one too.", "Energies are from the Fermi level, and states are counted down to −12 eV, or −17 for Hf 5d and Nb 4d. A shell may have gaps between its marks, so its centre is a mean and needn't be a level. Weight in a distant band can pull a mark far out, and the centre too.", "Densities of states are of both spins, and are converged to about 5%, except beside narrow peaks and in dips. Those at the Fermi level are averaged over about 0.1 eV, so beside a steep edge they take in its tail.", "The rest of the states lies in shells that aren't named, such as most elements' outer s, or in no orbital, as between the atoms. Most metals' empty p shells aren't projected on, so their neighbours' counts and shares take in part of that weight.", "These states are calculated without spin–orbit coupling, which would split Hf 5d.", "The remaining notes are on the crystal's structure and ground state.", "r²SCAN puts the magnetic metals Cr, Fe and Co too low in energy beside many of their compounds, so one that has been made can seem unstable, most of all where that element is among its competing phases."], "values": {"filled_shells": {"Hf 5d": {"electrons_per_atom": 3.0, "centre_eV": -2.21, "lower_mark_eV": -4.3, "upper_mark_eV": -0.4}, "Nb 4d": {"electrons_per_atom": 4.5, "centre_eV": -2.59, "lower_mark_eV": -4.4, "upper_mark_eV": -0.6}, "Co 3d": {"electrons_per_atom": 7.9, "centre_eV": -2.21, "lower_mark_eV": -3.5, "upper_mark_eV": -0.9}}, "states_at_the_fermi_level_per_eV_per_atom": 0.82, "mean_states_per_eV_per_atom_in_ranges_from_the_fermi_level": {"−1.5 to 0 eV": 1.01, "−0.3 to 0 eV": 0.75, "0 to 0.3 eV": 0.92, "0 to 1.5 eV": 1.04}, "shares_at_the_fermi_level_percent": {"Hf 5d": 36, "Co 3d": 28, "Nb 4d": 18, "the rest": 19}, "states_at_the_fermi_level_per_eV_per_atom_of_its_element": {"Hf 5d": 0.73, "Nb 4d": 0.73, "Co 3d": 0.57}}, "structure": {"cell": {"a": 3.813, "b": 5.295, "c": 8.139}, "sites": [["Hf", "4i", 0, 0, 0.2991], ["Nb", "2b", 0, 0.5, 0.5], ["Co", "4g", 0, 0.2709, 0]], "relaxed_in": "r²SCAN", "starting_structure": "a calculated one from the Alexandria database"}, "ground_state": {"method": "r²SCAN", "program": "our DFT code", "energy_above_hull_meV_per_atom": 165, "magnetic_order": "none"}, "notes_on_the_results": {"notes": ["Within 1.5 eV of the Fermi level the density of states, per eV and atom and averaged over about 0.1 eV, is highest (1.64) at the lower end of that range. Within 1.5 eV of the Fermi level it is lowest (0.74) at −0.20 eV."]}, "run_times": {"this_property": ["Our DFT code, r²SCAN single point with density of states (5 atoms, 11×11×11 k-mesh, 21×21×21 k-mesh for the density of states): 65 s on 16 vCPUs (Intel Xeon)."]}}